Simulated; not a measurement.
{"formula": "Cu2GeO3", "space_group": "Cc", "property": "electric field gradients and quadrupole couplings", "method": {"name": "r²SCAN", "program": "dft", "known_error": "In our tests on 74 crystals, 83 quadrupole couplings of various elements lay typically 10% from the measured ones, and within 25% four times in five, though small ones can be far off."}, "notes": ["The gradients are for atoms at rest. Vzz is the tensor's principal value of largest size. A coupling is the size of eQVzz/h, for the isotope's tabulated quadrupole moment Q (Stone, IAEA, INDC(NDS)-0833, 2021). A site's number counts its element's sites in the structure's order.", "The remaining notes are on the crystal's structure and ground state.", "r²SCAN binds monovalent Cu in oxides too weakly against divalent Cu and the metal, by about 0.1 eV for each Cu atom in our test against measurement. So it makes Cu₂O unstable against CuO and Cu, though the real one is stable.", "r²SCAN puts Cu's and Ag's filled d levels too high, so such a compound's gap is typically 0.8 to 1.5 eV too narrow, and can close."], "caution": "The crystal's structure or ground state is in some doubt; see the notes after the results.", "structure": {"cell": {"a": 5.486, "b": 10.647, "c": 5.364, "beta": 107.81}, "sites": [["Cu", "4a", 0, 0.1282, 0], ["Cu", "4a", 0.1721, 0.197, 0.6086], ["Ge", "4a", 0.556, 0.0827, 0.4561], ["O", "4a", 0.1832, 0.4618, 0.2957], ["O", "4a", 0.2072, 0.2769, 0.9268], ["O", "4a", 0.2228, 0.0807, 0.3657]], "relaxed_in": "r²SCAN", "starting_structure": "a calculated one from the Open Quantum Materials Database"}, "values": {"sites": {"Cu1": {"Vzz_1e21_V_per_m2": 10.9, "asymmetry": 0.24, "Vzz_axis": "at 90° to its shortest bond (to O)", "isotope": "63Cu", "quadrupole_coupling_size_MHz": 57.9, "highest_NQR_line_MHz": 29.2}, "Cu2": {"Vzz_1e21_V_per_m2": -6.77, "asymmetry": 0.7, "Vzz_axis": "towards a neighbouring O", "isotope": "63Cu", "quadrupole_coupling_size_MHz": 36.0, "highest_NQR_line_MHz": 19.4}, "Ge": {"Vzz_1e21_V_per_m2": -8.31, "asymmetry": 0.69, "isotope": "73Ge", "quadrupole_coupling_size_MHz": 39.4, "highest_NQR_line_MHz": 6.3}, "O1": {"Vzz_1e21_V_per_m2": -11.1, "asymmetry": 0.71, "isotope": "17O", "quadrupole_coupling_size_MHz": 6.85, "highest_NQR_line_MHz": 1.9}, "O2": {"Vzz_1e21_V_per_m2": 8.45, "asymmetry": 0.05, "isotope": "17O", "quadrupole_coupling_size_MHz": 5.23, "highest_NQR_line_MHz": 1.57}, "O3": {"Vzz_1e21_V_per_m2": 8.19, "asymmetry": 0.78, "isotope": "17O", "quadrupole_coupling_size_MHz": 5.07, "highest_NQR_line_MHz": 1.39}}}, "ground_state": {"method": "r²SCAN", "program": "dft", "energy_above_hull_meV_per_atom": 182, "magnetic_order": "none"}, "notes_on_the_results": {"notes": ["By Löwdin's projections, Cu1's d orbitals hold 9.81 electrons, and dxy + dx²−y² − (dxz + dyz)/2 − dz² is +0.02, with z along the axis of Vzz; Cu2's d orbitals hold 9.69 electrons, and dxy + dx²−y² − (dxz + dyz)/2 − dz² is +0.25, with z along the axis of Vzz. These counts move charge from anions to cations, so they compare only between sites with like neighbours, and to about 0.03 electron. A positive imbalance makes Vzz more positive, but uneven p orbitals, which aren't counted, often outweigh it.", "The remaining notes are on the crystal's structure and ground state.", "The crystal's relaxation moved far from the starting structure.", "Another structure of this formula, one built by analogy in space group P2_12_12_1, lies 12 meV per atom below the crystal."]}, "run_times": {"this_property": ["r²SCAN single point with electric field gradients (12 atoms, 270 k-points): 37 s on 4 vCPUs (AMD EPYC).", "r²SCAN single point (12 atoms, 270 k-points): 46 s on 4 vCPUs (AMD EPYC).", "Together these used 5.5 vCPU-minutes."]}}